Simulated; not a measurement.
{"formula": "Hf2CN", "space_group": "R-3m", "property": "Bader charges", "method": {"name": "r²SCAN, with Bader's analysis of the density", "program": "our DFT code", "known_error": "In our tests on over 100 crystals, our DFT code's and VASP's mean charges of an element differed by 0.01 e in the median, and by about 0.3 e at most, in perchlorates, where our DFT code's match a calculation with all the electrons."}, "notes": ["A Bader charge is not an oxidation state: in a salt it's usually smaller, and in an alloy it also counts how the atoms share the space.", "Our own script averages the atoms' charges, and gives any maximum of the density on a bond between two like atoms of a non-metal or metalloid to those atoms.", "Electrons between the atoms, as in an electride, count as an atom's unless the density has a maximum there.", "The values leave out spin–orbit coupling."], "caution": "The crystal's structure or ground state is in some doubt; see the notes after the results.", "values": {"mean_charges_e": {"Hf": 2.08, "C": -2.22, "N": -1.94}, "mean_basin_volumes_Å3": {"Hf": 11.0, "C": 13.6, "N": 12.6}}, "structure": {"cell": {"a": 3.242, "c": 15.892}, "sites": [["Hf", "6c", 0, 0, 0.2514], ["C", "3a", 0, 0, 0], ["N", "3b", 0, 0, 0.5]], "relaxed_in": "r²SCAN", "starting_structure": "a calculated one from the Materials Project"}, "ground_state": {"method": "r²SCAN", "program": "our DFT code", "energy_above_hull_meV_per_atom": 9, "magnetic_order": "none"}, "notes_on_the_results": {"notes": ["The remaining notes are on the crystal's structure and ground state.", "The crystal lies 9 meV per atom above another structure of this formula, one from our own calculations in space group I4_1/amd."]}, "run_times": {"this_property": ["Our DFT code, r²SCAN single point with Bader charges (4 atoms, 4,000 k-points): 17 s on 4 vCPUs (AMD EPYC)."]}}